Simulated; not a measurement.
{"formula": "MgZnAl2", "space_group": "Pnma", "property": "orbital make-up of the electronic states", "method": {"name": "r²SCAN, with Löwdin's projections of the states", "program": "our DFT code", "known_error": "In our tests on 61 crystals, our DFT code and VASP agreed within 0.05 eV on a centre and 1 point on a share nine times in ten, but another choice of orbitals often changes a share by 10 to 60% of itself, and typically moves a centre by 0.1 eV, or by 0.3 for an early metal's d and 0.7 for a metal's p."}, "notes": ["Our DFT code projects the states on free atoms' orbitals, made orthogonal by Löwdin's method, and our own script averages over energy, so counts and shares are approximate.", "A shell's centre is the mean energy of the middle 80% of its filled states, over all its element's atoms, and its marks are the means around their 10% and 90% points. Its count includes its share of the bonds, so a formally empty shell has one too.", "In our tests against measurement (in arXiv:1505.05245 and arXiv:2007.11150), r²SCAN put the d states of Zn and Cd 1.6 to 3.2 eV too high.", "Energies are from the Fermi level, and states are counted down to −17 eV. A shell may have gaps between its marks, so its centre is a mean and needn't be a level. Weight in a distant band can pull a mark far out, and the centre too.", "Densities of states are of both spins, and are converged to about 5%, except beside narrow peaks and in dips. Those at the Fermi level are averaged over about 0.1 eV, so beside a steep edge they take in its tail."], "caution": "Some of these results are doubtful; see the notes after them.", "structure": {"cell": {"a": 14.757, "b": 7.538, "c": 5.041}, "sites": [["Mg", "4c", 0.1119, 0.25, 0.2397], ["Mg", "4c", 0.3564, 0.25, 0.9574], ["Zn", "4c", 0.1777, 0.25, 0.7327], ["Zn", "4c", 0.4317, 0.25, 0.4583], ["Al", "8d", 0.0327, 0.0525, 0.7415], ["Al", "8d", 0.2148, 0.5523, 0.9494]], "relaxed_in": "r²SCAN", "starting_structure": "a calculated one from the Alexandria database"}, "values": {"filled_shells": {"Zn 3d": {"electrons_per_atom": 9.9, "centre_eV": -8.25, "lower_mark_eV": -8.4, "upper_mark_eV": -8.1}, "Al 3p": {"electrons_per_atom": 2.8, "centre_eV": -3.75, "lower_mark_eV": -7.9, "upper_mark_eV": -0.8}}, "states_at_the_fermi_level_per_eV_per_atom": 0.31, "mean_states_per_eV_per_atom_in_ranges_from_the_fermi_level": {"−1.5 to 0 eV": 0.32, "−0.3 to 0 eV": 0.3, "0 to 0.3 eV": 0.35, "0 to 1.5 eV": 0.36}, "shares_at_the_fermi_level_percent": {"Al 3p": 50, "Zn 3d": 1, "the rest": 48}, "states_at_the_fermi_level_per_eV_per_atom_of_its_element": {"Zn 3d": 0.015, "Al 3p": 0.31}}, "ground_state": {"method": "r²SCAN", "program": "our DFT code", "energy_above_hull_meV_per_atom": 67, "magnetic_order": "none"}, "notes_on_the_results": {"notes": ["Within 1.5 eV of the Fermi level the density of states, per eV and atom and averaged over about 0.1 eV, is highest (0.41) at +1.15 eV. Within 1.5 eV of the Fermi level it is lowest (0.28) at −1.25 eV.", "The rest of the states lies in shells that aren't named, such as most elements' outer s, or in no orbital, as between the atoms. At the Fermi level it is so large that the named shells are a poor description. Most metals' empty p shells aren't projected on, so their neighbours' counts and shares take in part of that weight."]}, "run_times": {"this_property": ["Our DFT code, r²SCAN single point with density of states (32 atoms, 105 k-points, 585-point k-mesh for the density of states): 47 s on 16 vCPUs (AMD EPYC)."]}}